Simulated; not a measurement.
{"formula": "ScCoIn", "space_group": "Cmcm", "property": "plasma frequency and Fermi velocity", "method": {"name": "r²SCAN", "program": "The DFT code and BoltzTraP2 26.3.1", "known_error": "In our tests on 28 metals, its plasma frequencies missed the measured ones by 13% in the median and were mostly too high, most of all in the magnets Fe and FeSn, at 1.7 and 2.6 times the measured."}, "notes": ["BoltzTraP2 interpolated the bands from 763 irreducible k-points. The sums over the Fermi surface are at 300 K, without spin–orbit coupling. The plasma frequency is Drude's, unscreened. All electrons are taken to have one mean free path λ, which isn't calculated. Correlations that make electrons heavier are left out.", "These are the figures of the magnetic order that is given, and can change much with that order.", "The remaining notes are on the crystal's structure and ground state.", "r²SCAN puts the magnetic metals Cr, Fe and Co too low in energy beside many of their compounds, so one that has been made can seem unstable, most of all where that element is among its competing phases.", "r²SCAN can give a metal moments that are too large, or that the real one lacks, and can choose the wrong order."], "structure": {"cell": {"a": 4.412, "b": 10.916, "c": 4.471}, "sites": [["Sc", "4c", 0, 0.1119, 0.25], ["Co", "4c", 0, 0.7582, 0.25], ["In", "4c", 0, 0.3946, 0.25]], "relaxed_in": "r²SCAN", "starting_structure": "a calculated one from the Alexandria database"}, "values": {"plasma_frequency_eV": 3.67, "rms_fermi_velocity_1e5_m_per_s": 5.34, "resistivity_times_mean_free_path_1e-16_ohm_m2": 20.5, "lowest_plasma_frequency_eV": 3.41, "highest_plasma_frequency_eV": 3.94, "resistivity_times_mean_free_path_along_best_axis_1e-16_ohm_m2": 17.6, "resistivity_times_mean_free_path_along_worst_axis_1e-16_ohm_m2": 24.9, "spin_polarisation_of_current_percent": 63}, "ground_state": {"method": "r²SCAN", "program": "dft", "energy_above_hull_meV_per_atom": 35, "magnetic_order": "ferromagnetic"}, "notes_on_the_results": {"notes": ["The plasma frequency is 3.94 eV along c, 3.65 along a and 3.41 along b, with a root mean square of 3.67.", "The resistivity times λ is 17.6 × 10⁻¹⁶ Ω m² along c, 20.4 along a and 24.9 along b, with a harmonic mean of 20.5.", "The mean plasma frequency is 3.31 eV for the majority spin and 1.59 eV for the minority spin, which add in squares. In these sums the two spins have 0.24 and 0.08 states per eV and atom, with root-mean-square velocities of 5.60 and 4.52 × 10⁵ m/s. With one relaxation time, the current's spin polarisation is 63%, in favour of the majority spin."]}, "run_times": {"this_property": ["r²SCAN single point with band energies, 5 runs (6 atoms, 864 k-points, spin-polarised): from 19 s (bands at 320 k-points) to 47 s (bands at 763 k-points) on 16 vCPUs (Intel Xeon), summing to 2.1 min.", "BoltzTraP2, band interpolation and Boltzmann transport, 3 runs (6 atoms, 9 bands): from 7 s (335 irreducible k-points) to 9 s (763 irreducible k-points) on 4 vCPUs (AMD EPYC), summing to 24 s.", "Together these used 36 vCPU-minutes."]}}